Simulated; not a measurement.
{"formula": "ErCo2Ge2", "space_group": "I4/mmm", "property": "plasma frequency and Fermi velocity", "method": {"name": "r²SCAN", "program": "Our DFT code and BoltzTraP2 26.3.1", "known_error": "In our tests on 28 metals, its plasma frequencies missed the measured ones by 13% in the median and were mostly too high, most of all in the magnets Fe and FeSn, at 1.7 and 2.6 times the measured."}, "notes": ["BoltzTraP2 interpolated the bands from 620 irreducible k-points. The sums over the Fermi surface are at 300 K, without spin–orbit coupling, averaged over magnetic domains. The plasma frequency is Drude's, unscreened. All electrons are taken to have one mean free path λ, which isn't calculated. Correlations that make electrons heavier are left out.", "These are the figures of the magnetic order that is given, and can change much with that order.", "The remaining notes are on the crystal's structure and ground state.", "Er is calculated as trivalent, with its 4f electrons held in the core, so their moment and levels are left out. Its PAW file is pslibrary's, regenerated with an added f projector that was set by agreement with VASP.", "r²SCAN can give a metal moments that are too large, or that the real one lacks, and can choose the wrong order."], "caution": "The crystal's structure or ground state is in some doubt; see the notes after the results.", "values": {"plasma_frequency_eV": 3.57, "rms_fermi_velocity_1e5_m_per_s": 4.0, "resistivity_times_mean_free_path_1e-16_ohm_m2": 16.2, "lowest_plasma_frequency_eV": 3.19, "highest_plasma_frequency_eV": 4.22, "resistivity_times_mean_free_path_along_best_axis_1e-16_ohm_m2": 12.3, "resistivity_times_mean_free_path_along_worst_axis_1e-16_ohm_m2": 19.2}, "structure": {"cell": {"a": 3.976, "c": 9.79}, "sites": [["Er", "2a", 0, 0, 0], ["Co", "4d", 0, 0.5, 0.25], ["Ge", "4e", 0, 0, 0.3706]], "relaxed_in": "r²SCAN", "starting_structure": "a calculated one from the Materials Project"}, "ground_state": {"method": "r²SCAN", "program": "our DFT code", "energy_above_hull_meV_per_atom": 0, "magnetic_order_without_4f_moments": "antiferromagnetic"}, "notes_on_the_results": {"notes": ["The plasma frequency is 3.19 eV in the ab plane and 4.22 along c, with a root mean square of 3.57. On their own k-mesh, these sums have 0.47 states per eV and atom at the Fermi level.", "The resistivity times λ is 19.2 × 10⁻¹⁶ Ω m² in the ab plane and 12.3 along c, with a harmonic mean of 16.2.", "The remaining notes are on the crystal's structure and ground state.", "In its magnetic order, a distortion strains the crystal by up to 1.2%, which is averaged out in the structure that is given."]}, "run_times": {"this_property": ["Our DFT code, r²SCAN single point with band energies, 5 runs (10 atoms, 600 k-points, spin-polarised): from 30 s (bands at 320 k-points) to 44 s (bands at 620 k-points) on 16 vCPUs (AMD EPYC), summing to 2.9 min.", "BoltzTraP2, band interpolation and Boltzmann transport, 3 runs (10 atoms): from 5 s (12 bands, 98 irreducible k-points) to 7 s (12 bands, 620 irreducible k-points) on 4 vCPUs (Intel Xeon), summing to 18 s.", "Together these used 47 vCPU-minutes."]}}